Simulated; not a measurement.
{"formula": "Fr2AuAs", "space_group": "Cmcm", "property": "refractive index and optical absorption", "method": {"name": "r²SCAN+rVV10 by independent particles, moved to HSE06's gap, without excitons, local fields, phonons or spin–orbit coupling", "program": "dft", "known_error": "In our tests on 54 crystals with direct gaps over 1.2 eV, it missed the refractive index measured below the gap by 3% on average, while Abbe numbers were about a quarter too high, and absorption near the edge was often only half the measured."}, "notes": ["If p, d or f levels of Au form a band edge, spin–orbit coupling mixes them, which can brighten a weak or forbidden transition, though not one that parity forbids, and can shrink the spread between polarisations.", "The onsets share the error of HSE06's gap. In our tests on 150 semiconductors to which it gave 1 to 4 eV, HSE06 missed the measured gap by 0.3 eV on average, and was up to about 1 eV too narrow in ionic ones.", "Coordinates of k are in the reciprocal axes of the conventional cell.", "The remaining notes are on the crystal's structure and ground state.", "Nearly all the compounds of Fr from which the hull is built are copies of like elements' compounds, so a missing competing phase is likelier than usual."], "caution": "Some of these results are doubtful; see the notes after them.", "structure": {"cell": {"a": 11.302, "b": 7.791, "c": 6.789}, "sites": [["Fr", "8g", 0.171, 0.342, 0.25], ["Au", "4a", 0, 0, 0], ["As", "4c", 0, 0.7648, 0.25]], "relaxed_in": "r²SCAN+rVV10", "starting_structure": "a guess, made by putting other elements into another crystal's structure, with its cell estimated from like compounds, by learned potentials and a fit to DFT's volumes"}, "values": {"refractive_index_at_long_wavelengths": 2.74, "electronic_permittivity": 7.5, "refractive_index_at_589_nm": 3.24, "refractive_index_at_589_nm_by_polarisation": {"along a": 2.7, "along b": 3.42, "along c": 3.53}, "birefringence_at_long_wavelengths": 0.405, "birefringence_at_589_nm": 0.835, "abbe_number": null, "onset_of_direct_absorption_at_1_per_μm_eV": 1.58, "onset_above_band_gap_eV": 0.29, "onset_of_direct_absorption_at_10_per_μm_eV": 1.89, "direct_absorption_at_589_nm_per_μm": 13, "efficiency_of_an_ideal_solar_cell_0.5_μm_thick_by_direct_absorption_percent": 26.3}, "ground_state": {"method": "r²SCAN+rVV10", "program": "dft", "energy_above_hull_meV_per_atom": 0, "magnetic_order": "none"}, "notes_on_the_results": {"notes": ["Every transition is moved up by 0.28 eV, which makes the least direct gap 1.30 eV, as in HSE06. That is also its band gap, to within 0.02 eV.", "The transition across r²SCAN+rVV10's least direct gap, at a point near k = (0, 0.05, 0), is weak: its Kane energy 2|p|²/m is 0.20 eV, as a mean over polarisations (0.59 along a, 0.00 along b and 0.00 along c). The first transition at that point whose mean Kane energy is 1 eV or more lies 1.27 eV higher.", "Some polarisation reaches 1 per μm at 1.37 eV, and at 1.73 eV all of them do, a spread of 0.36 eV. By axis, it is first reached at 1.37 eV along a, 1.57 eV along b and 1.73 eV along c.", "Up to 8 eV, the mean ε₂, smoothed by 0.1 eV, has peaks of 9.6 at 3.1 eV and 6.5 at 4.7 eV.", "Light of 589 nm lies above the direct gap, so the index there is the real part of a complex one, which we haven't tested and which can change fast with the wavelength. The mean index rises by 0.0108 from 656 to 486 nm, for an Abbe number of 207.2, which doesn't count, since the crystal absorbs at or near those wavelengths.", "Sunlight (AM1.5G) offers 36.1 mA/cm² above the band gap of 1.29 eV, of which a film 500 nm thick on a mirror, with no reflection at its front, absorbs 28.9. With only the radiative loss of a perfect absorber with that gap, a film's efficiency would be 26.3%.", "The remaining notes are on the crystal's structure and ground state.", "At its size, the gap in r²SCAN+rVV10 is typically 20 to 40% too narrow, by our tests, and can be under half the real one."]}, "run_times": {"this_property": ["HSE06 single point with band energies (8 atoms, 64 k-points, bands at 1 k-point): 23 s on 32 vCPUs (Intel Xeon).", "r²SCAN+rVV10 single point with independent-particle optics, 2 runs (8 atoms, 60 k-points): 27 s (1 k-point for the optics, 15 empty bands) and 3.9 min (51 empty bands, k·p interpolation between the k-points) on 4 vCPUs (AMD EPYC).", "Together these used 30 vCPU-minutes."]}}